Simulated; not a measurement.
{"material": "amorphous Hf₀.₈Mg₀.₂O₁.₈ on 4H-SiC", "family": "amorphous insulators on GaN and silicon carbide", "design": {"channel": "4H-SiC", "host": "Hf", "guest": "Mg", "share": 0.2, "nitrogen": 0}, "what": "one periodic stack of partly crystallised Hf₀.₈Mg₀.₂O₁.₈ and 4H-SiC(0001), with two interfaces", "formula": "Hf28Mg7C120H24O75Si120", "method": "Quenched from the melt with the learned potential PET-MAD, and partly relaxed in r²SCAN with the channel's inner planes held. The barriers use this stack's line-up, HSE06 edges for the channel, and dielectric-dependent PBE0 edges for the vibrating glass. The channel is two mirrored halves, whose backs are capped with hydrogen and face each other across a gap.", "check_against_measurements": {"summary": "Barriers for holes were compared with 18 photoemission values from three groups, mostly of simple oxides on GaN. A change of insulator within one group's values was 0.63 eV off, against 1.03 eV for predicting no change, but among the metal oxides alone it was hardly better than predicting no change. Barriers for electrons failed the same check (1.6 eV off, no better than no change), and oxynitrides, the interface's own dipole and the other properties are unchecked.", "properties": {"barrier for holes": {"bar": "missed, with an error in a change of 0.63 eV, where 0.5 was allowed and predicting no change gives 1.03", "least_change_taken_as_resolved": "0.65 eV"}}, "failed": {"barrier for electrons": "an error in a change of 1.63 eV, against a bar of 0.50 and 1.60 for predicting no change"}}, "known_limit": "Against 12 measured cases on GaN and SiC, ten of this method's conduction edges were within about 0.8 eV, as often high as low. MgO's was about 3 eV too low, and that of an oxide of Al and Ti 1.5 eV too high. So a change in the barrier for electrons between insulators was no better than predicting none.", "caveats": ["By our own rule, a cell is partly crystallised if its cations' strongest Bragg peak is over half a perfect crystal's. Glassy ones have 0.15 to 0.4 of it, and some lie between.", "The hybrid's gaps of these glasses can miss those of real films by about 2 eV either way. Silica's is 9.9 eV against a measured 8.9 (Afanas'ev and Stesmans, 2000), and MgO's barriers on GaN are 2.3 eV for holes and 0.1 for electrons, against a measured 1.2 and 2.8 (Supardan and colleagues, 2019)."], "against_photoemission": "This very pair wasn't compared. In the check's HfO₂ on 4H-SiC, the insulator's conduction edge over the channel's valence edge is 0.23 eV above one group's measured value, and the barrier for holes is 0.57 eV above one group's measured value. This design may miss by another amount.", "quench_ps": 14.1, "partly_crystallised": true, "strongest_bragg_peak_of_the_cations": 0.571, "barriers_ev": {"electrons": 0.348, "holes": 2.702}, "r2scan_gap_at_one_k_point_ev": 2.82, "largest_force_left_ev_angstrom": 0.128, "structure_from_learned_potential": {"lattice_angstrom": [[9.228, 5.328, 0.0], [-9.228, 5.328, 0.0], [0.0, 0.0, 43.671]], "sites_fractional": [["Si", 0.9985, 0.502, 0.629], ["Si", 0.1607, 0.8334, 0.6285], ["Si", 0.9975, 0.001, 0.6282], ["Si", 0.1592, 0.3343, 0.6296], ["Si", 0.3281, 0.668, 0.6288], ["Si", 0.3297, 0.1706, 0.6285], ["Si", 0.4945, 0.4996, 0.6262], ["Si", 0.6622, 0.8351, 0.6294], ["Si", 0.4939, 0.0001, 0.6272], ["Si", 0.6621, 0.3353, 0.6271], ["Si", 0.8278, 0.6669, 0.6273], ["Si", 0.8235, 0.1669, 0.6276], ["C", 0.1633, 0.6682, 0.6136], ["C", 0.3275, 0.0016, 0.6141], ["C", 0.1636, 0.1703, 0.614], ["C", 0.3264, 0.5001, 0.6142], ["C", 0.4951, 0.8335, 0.6139], ["C", 0.4957, 0.3336, 0.6127], ["C", 0.662, 0.6676, 0.6131], ["C", 0.8301, 0.002, 0.6142], ["C", 0.6602, 0.167, 0.6127], ["C", 0.8317, 0.5009, 0.6138], ["C", 0.9959, 0.834, 0.6134], ["C", 0.9943, 0.3335, 0.6142], ["Si", 0.1661, 0.667, 0.5703], ["Si", 0.332, 0.0002, 0.5703], ["Si", 0.1662, 0.1677, 0.5704], ["Si", 0.3316, 0.4999, 0.5703], ["Si", 0.4991, 0.833, 0.5704], ["Si", 0.4991, 0.333, 0.5697], ["Si", 0.6661, 0.6672, 0.57], ["Si", 0.8327, 0.0002, 0.5705], ["Si", 0.6657, 0.1666, 0.5697], ["Si", 0.8335, 0.5002, 0.5702], ["Si", 0.9994, 0.8335, 0.5701], ["Si", 0.9992, 0.3333, 0.5704], ["C", 0.1667, 0.5, 0.5556], ["C", 0.3333, 0.8333, 0.5556], ["C", 0.1667, 1.0, 0.5556], ["C", 0.3333, 0.3333, 0.5556], ["C", 0.5, 0.6667, 0.5556], ["C", 0.5, 0.1667, 0.5556], ["C", 0.6667, 0.5, 0.5556], ["C", 0.8333, 0.8333, 0.5556], ["C", 0.6667, 1.0, 0.5556], ["C", 0.8333, 0.3333, 0.5556], ["C", 0.0, 0.6667, 0.5556], ["C", 0.0, 0.1667, 0.5556], ["Si", 0.1667, 0.5, 0.5122], ["Si", 0.3333, 0.8333, 0.5122], ["Si", 0.1667, 1.0, 0.5122], ["Si", 0.3333, 0.3333, 0.5122], ["Si", 0.5, 0.6667, 0.5122], ["Si", 0.5, 0.1667, 0.5122], ["Si", 0.6667, 0.5, 0.5122], ["Si", 0.8333, 0.8333, 0.5122], ["Si", 0.6667, 1.0, 0.5122], ["Si", 0.8333, 0.3333, 0.5122], ["Si", 0.0, 0.6667, 0.5122], ["Si", 0.0, 0.1667, 0.5122], ["C", 0.1667, 0.6667, 0.4978], ["C", 0.3333, 0.0, 0.4978], ["C", 0.1667, 0.1667, 0.4978], ["C", 0.3333, 0.5, 0.4978], ["C", 0.5, 0.8333, 0.4978], ["C", 0.5, 0.3333, 0.4978], ["C", 0.6667, 0.6667, 0.4978], ["C", 0.8333, 0.0, 0.4978], ["C", 0.6667, 0.1667, 0.4978], ["C", 0.8333, 0.5, 0.4978], ["C", 0.0, 0.8333, 0.4978], ["C", 0.0, 0.3333, 0.4978], ["Si", 0.1667, 0.6667, 0.4545], ["Si", 0.3333, 0.0, 0.4545], ["Si", 0.1667, 0.1667, 0.4545], ["Si", 0.3333, 0.5, 0.4545], ["Si", 0.5, 0.8333, 0.4545], ["Si", 0.5, 0.3333, 0.4545], ["Si", 0.6667, 0.6667, 0.4545], ["Si", 0.8333, 0.0, 0.4545], ["Si", 0.6667, 0.1667, 0.4545], ["Si", 0.8333, 0.5, 0.4545], ["Si", 0.0, 0.8333, 0.4545], ["Si", 0.0, 0.3333, 0.4545], ["C", 1.0, 0.5, 0.4403], ["C", 0.1667, 0.8333, 0.4403], ["C", 0.0, 0.0, 0.4403], ["C", 0.1667, 0.3333, 0.4403], ["C", 0.3333, 0.6667, 0.4403], ["C", 0.3333, 0.1667, 0.4403], ["C", 0.5, 0.5, 0.4403], ["C", 0.6667, 0.8333, 0.4403], ["C", 0.5, 1.0, 0.4403], ["C", 0.6667, 0.3333, 0.4403], ["C", 0.8333, 0.6667, 0.4403], ["C", 0.8333, 0.1667, 0.4403], ["Si", 1.0, 0.5, 0.3969], ["Si", 0.1667, 0.8333, 0.3969], ["Si", 0.0, 0.0, 0.3969], ["Si", 0.1667, 0.3333, 0.3969], ["Si", 0.3333, 0.6667, 0.3969], ["Si", 0.3333, 0.1667, 0.3969], ["Si", 0.5, 0.5, 0.3969], ["Si", 0.6667, 0.8333, 0.3969], ["Si", 0.5, 1.0, 0.3969], ["Si", 0.6667, 0.3333, 0.3969], ["Si", 0.8333, 0.6667, 0.3969], ["Si", 0.8333, 0.1667, 0.3969], ["C", 0.1667, 0.6667, 0.3825], ["C", 0.3333, 0.0, 0.3825], ["C", 0.1667, 0.1667, 0.3825], ["C", 0.3333, 0.5, 0.3825], ["C", 0.5, 0.8333, 0.3825], ["C", 0.5, 0.3333, 0.3825], ["C", 0.6667, 0.6667, 0.3825], ["C", 0.8333, 0.0, 0.3825], ["C", 0.6667, 0.1667, 0.3825], ["C", 0.8333, 0.5, 0.3825], ["C", 0.0, 0.8333, 0.3825], ["C", 0.0, 0.3333, 0.3825], ["H", 0.1667, 0.6667, 0.358], ["H", 0.3333, 0.0, 0.358], ["H", 0.1667, 0.1667, 0.358], ["H", 0.3333, 0.5, 0.358], ["H", 0.5, 0.8333, 0.358], ["H", 0.5, 0.3333, 0.358], ["H", 0.6667, 0.6667, 0.358], ["H", 0.8333, 0.0, 0.358], ["H", 0.6667, 0.1667, 0.358], ["H", 0.8333, 0.5, 0.358], ["H", 0.0, 0.8333, 0.358], ["H", 0.0, 0.3333, 0.358], ["Si", 0.0029, 0.5042, 0.0009], ["Si", 0.1689, 0.8437, 0.0019], ["Si", 0.002, 0.0049, 0.9997], ["Si", 0.172, 0.3393, 0.0004], ["Si", 0.3342, 0.6735, 0.9996], ["Si", 0.3371, 0.1761, 0.9995], ["Si", 0.504, 0.5075, 0.0005], ["Si", 0.6681, 0.8403, 0.0001], ["Si", 0.5023, 0.0042, 0.9986], ["Si", 0.6716, 0.3391, 0.9969], ["Si", 0.8347, 0.6713, 0.9995], ["Si", 0.8377, 0.1727, 1.0], ["C", 0.1678, 0.673, 0.0145], ["C", 0.3385, 0.0091, 0.0144], ["C", 0.1692, 0.1714, 0.0144], ["C", 0.3362, 0.5065, 0.0143], ["C", 0.5013, 0.8382, 0.0143], ["C", 0.5047, 0.3396, 0.0135], ["C", 0.6697, 0.6734, 0.0142], ["C", 0.8356, 0.0053, 0.0141], ["C", 0.6694, 0.1714, 0.0131], ["C", 0.8351, 0.5042, 0.0137], ["C", 0.9993, 0.8375, 0.0147], ["C", 0.004, 0.3377, 0.0145], ["Si", 0.1668, 0.6677, 0.0577], ["Si", 0.3348, 0.0021, 0.0576], ["Si", 0.1672, 0.1673, 0.0576], ["Si", 0.3339, 0.5012, 0.0576], ["Si", 0.5001, 0.8342, 0.0574], ["Si", 0.501, 0.3341, 0.0571], ["Si", 0.6672, 0.6678, 0.0575], ["Si", 0.8336, 0.0009, 0.0575], ["Si", 0.6668, 0.1675, 0.0569], ["Si", 0.8331, 0.5004, 0.0572], ["Si", 0.9994, 0.8337, 0.0578], ["Si", 0.0005, 0.3337, 0.0577], ["C", 0.1667, 0.5, 0.0719], ["C", 0.3333, 0.8333, 0.0719], ["C", 0.1667, 1.0, 0.0719], ["C", 0.3333, 0.3333, 0.0719], ["C", 0.5, 0.6667, 0.0719], ["C", 0.5, 0.1667, 0.0719], ["C", 0.6667, 0.5, 0.0719], ["C", 0.8333, 0.8333, 0.0719], ["C", 0.6667, 1.0, 0.0719], ["C", 0.8333, 0.3333, 0.0719], ["C", 0.0, 0.6667, 0.0719], ["C", 0.0, 0.1667, 0.0719], ["Si", 0.1667, 0.5, 0.1153], ["Si", 0.3333, 0.8333, 0.1153], ["Si", 0.1667, 1.0, 0.1153], ["Si", 0.3333, 0.3333, 0.1153], ["Si", 0.5, 0.6667, 0.1153], ["Si", 0.5, 0.1667, 0.1153], ["Si", 0.6667, 0.5, 0.1153], ["Si", 0.8333, 0.8333, 0.1153], ["Si", 0.6667, 1.0, 0.1153], ["Si", 0.8333, 0.3333, 0.1153], ["Si", 0.0, 0.6667, 0.1153], ["Si", 0.0, 0.1667, 0.1153], ["C", 0.1667, 0.6667, 0.1298], ["C", 0.3333, 0.0, 0.1298], ["C", 0.1667, 0.1667, 0.1298], ["C", 0.3333, 0.5, 0.1298], ["C", 0.5, 0.8333, 0.1298], ["C", 0.5, 0.3333, 0.1298], ["C", 0.6667, 0.6667, 0.1298], ["C", 0.8333, 0.0, 0.1298], ["C", 0.6667, 0.1667, 0.1298], ["C", 0.8333, 0.5, 0.1298], ["C", 0.0, 0.8333, 0.1298], ["C", 0.0, 0.3333, 0.1298], ["Si", 0.1667, 0.6667, 0.173], ["Si", 0.3333, 0.0, 0.173], ["Si", 0.1667, 0.1667, 0.173], ["Si", 0.3333, 0.5, 0.173], ["Si", 0.5, 0.8333, 0.173], ["Si", 0.5, 0.3333, 0.173], ["Si", 0.6667, 0.6667, 0.173], ["Si", 0.8333, 0.0, 0.173], ["Si", 0.6667, 0.1667, 0.173], ["Si", 0.8333, 0.5, 0.173], ["Si", 0.0, 0.8333, 0.173], ["Si", 0.0, 0.3333, 0.173], ["C", 1.0, 0.5, 0.1873], ["C", 0.1667, 0.8333, 0.1873], ["C", 0.0, 0.0, 0.1873], ["C", 0.1667, 0.3333, 0.1873], ["C", 0.3333, 0.6667, 0.1873], ["C", 0.3333, 0.1667, 0.1873], ["C", 0.5, 0.5, 0.1873], ["C", 0.6667, 0.8333, 0.1873], ["C", 0.5, 1.0, 0.1873], ["C", 0.6667, 0.3333, 0.1873], ["C", 0.8333, 0.6667, 0.1873], ["C", 0.8333, 0.1667, 0.1873], ["Si", 1.0, 0.5, 0.2306], ["Si", 0.1667, 0.8333, 0.2306], ["Si", 0.0, 0.0, 0.2306], ["Si", 0.1667, 0.3333, 0.2306], ["Si", 0.3333, 0.6667, 0.2306], ["Si", 0.3333, 0.1667, 0.2306], ["Si", 0.5, 0.5, 0.2306], ["Si", 0.6667, 0.8333, 0.2306], ["Si", 0.5, 1.0, 0.2306], ["Si", 0.6667, 0.3333, 0.2306], ["Si", 0.8333, 0.6667, 0.2306], ["Si", 0.8333, 0.1667, 0.2306], ["C", 0.1667, 0.6667, 0.2451], ["C", 0.3333, 0.0, 0.2451], ["C", 0.1667, 0.1667, 0.2451], ["C", 0.3333, 0.5, 0.2451], ["C", 0.5, 0.8333, 0.2451], ["C", 0.5, 0.3333, 0.2451], ["C", 0.6667, 0.6667, 0.2451], ["C", 0.8333, 0.0, 0.2451], ["C", 0.6667, 0.1667, 0.2451], ["C", 0.8333, 0.5, 0.2451], ["C", 0.0, 0.8333, 0.2451], ["C", 0.0, 0.3333, 0.2451], ["H", 0.1667, 0.6667, 0.2696], ["H", 0.3333, 0.0, 0.2696], ["H", 0.1667, 0.1667, 0.2696], ["H", 0.3333, 0.5, 0.2696], ["H", 0.5, 0.8333, 0.2696], ["H", 0.5, 0.3333, 0.2696], ["H", 0.6667, 0.6667, 0.2696], ["H", 0.8333, 0.0, 0.2696], ["H", 0.6667, 0.1667, 0.2696], ["H", 0.8333, 0.5, 0.2696], ["H", 0.0, 0.8333, 0.2696], ["H", 0.0, 0.3333, 0.2696], ["Hf", 0.5901, 0.7047, 0.8117], ["O", 0.8219, 0.6629, 0.6647], ["O", 0.3155, 0.1533, 0.7879], ["O", 0.1536, 0.832, 0.6664], ["O", 0.2148, 0.4481, 0.9064], ["Hf", 0.6411, 0.175, 0.6926], ["Hf", 0.3605, 0.3835, 0.9304], ["O", 0.8984, 0.3989, 0.9087], ["O", 0.4252, 0.4915, 0.8465], ["O", 0.9756, 0.0662, 0.7824], ["O", 0.3334, 0.0065, 0.916], ["O", 0.8767, 0.4725, 0.8339], ["Hf", 0.3927, 0.0998, 0.7486], ["O", 0.2092, 0.5895, 0.8463], ["O", 0.0174, 0.8063, 0.8416], ["O", 0.5707, 0.134, 0.7799], ["Mg", 0.1617, 0.0034, 0.6907], ["O", 0.886, 0.985, 0.8501], ["O", 0.5333, 0.7851, 0.8494], ["O", 0.3243, 0.9013, 0.7758], ["O", 0.2089, 0.1487, 0.8409], ["O", 0.0558, 0.8433, 0.7853], ["O", 0.654, 0.3288, 0.6644], ["O", 0.0013, 0.4928, 0.9632], ["O", 0.2124, 0.2028, 0.909], ["Hf", 0.1193, 0.2325, 0.7513], ["O", 0.9614, 0.7985, 0.7284], ["O", 0.6224, 0.0653, 0.9036], ["O", 0.1822, 0.3477, 0.9625], ["O", 0.808, 0.167, 0.6658], ["O", 0.0315, 0.5888, 0.7232], ["Hf", 0.2945, 0.8141, 0.9332], ["Hf", 0.8613, 0.804, 0.8737], ["Hf", 0.9011, 0.4151, 0.7529], ["O", 0.3205, 0.6844, 0.7265], ["Hf", 0.0673, 0.1475, 0.874], ["O", 0.9557, 0.0731, 0.7257], ["Hf", 0.3558, 0.6076, 0.8756], ["O", 0.0517, 0.5943, 0.7856], ["O", 0.3262, 0.1795, 0.6665], ["Hf", 0.5238, 0.9639, 0.8639], ["O", 0.4928, 0.0025, 0.6649], ["Hf", 0.5326, 0.9229, 0.7671], ["O", 0.781, 0.2685, 0.7249], ["O", 0.335, 0.1905, 0.9612], ["Hf", 0.7427, 0.0104, 0.9287], ["O", 0.8275, 0.6661, 0.9616], ["O", 0.6913, 0.1279, 0.8383], ["Hf", 0.4579, 0.6088, 0.7453], ["Hf", 0.1679, 0.5118, 0.6988], ["Hf", 0.3517, 0.336, 0.8118], ["O", 0.4994, 0.9995, 0.961], ["Hf", 0.8611, 0.1023, 0.8159], ["O", 0.0162, 0.2702, 0.8446], ["Hf", 0.0515, 0.4555, 0.8213], ["O", 0.6836, 0.9311, 0.798], ["O", 0.2987, 0.4273, 0.7221], ["O", 0.8826, 0.2856, 0.7918], ["O", 0.7221, 0.6467, 0.8416], ["Hf", 0.5841, 0.4673, 0.8732], ["O", 0.1429, 0.3369, 0.6683], ["Hf", 0.4197, 0.3498, 0.6994], ["O", 0.0131, 0.5134, 0.667], ["Hf", 0.6839, 0.2883, 0.8118], ["O", 0.851, 0.1768, 0.9618], ["Hf", 0.8612, 0.8869, 0.7516], ["O", 0.177, 0.8685, 0.9649], ["O", 0.3255, 0.6842, 0.9626], ["O", 0.4889, 0.5099, 0.7852], ["O", 0.4971, 0.563, 0.903], ["O", 0.7643, 0.4572, 0.78], ["Mg", 0.6612, 0.6686, 0.6838], ["O", 0.6445, 0.8198, 0.7413], ["O", 0.7458, 0.8493, 0.9054], ["O", 0.6714, 0.847, 0.9623], ["O", 0.0105, 0.0064, 0.9625], ["O", 0.3637, 0.9699, 0.843], ["O", 0.439, 0.7166, 0.7842], ["O", 0.7736, 0.6053, 0.8988], ["Mg", 0.3737, 0.8482, 0.6945], ["O", 0.0389, 0.9527, 0.8945], ["Mg", 0.527, 0.1737, 0.9321], ["O", 0.0094, 0.0104, 0.6656], ["Hf", 0.0217, 0.3463, 0.9315], ["O", 0.3156, 0.6649, 0.6668], ["O", 0.2531, 0.1734, 0.7286], ["Hf", 0.2079, 0.9732, 0.82], ["O", 0.2528, 0.9288, 0.7209], ["O", 0.6594, 0.8298, 0.6661], ["O", 0.5039, 0.3274, 0.9072], ["O", 0.5062, 0.5161, 0.9628], ["Hf", 0.1636, 0.0172, 0.9327], ["Hf", 0.1322, 0.7711, 0.7514], ["O", 0.3953, 0.7911, 0.8962], ["Mg", 0.9758, 0.6693, 0.6878], ["O", 0.0528, 0.3647, 0.7349], ["Hf", 0.8948, 0.5577, 0.93], ["O", 0.4916, 0.4933, 0.6637], ["O", 0.5216, 0.2522, 0.7184], ["O", 0.5207, 0.0029, 0.7257], ["O", 0.5465, 0.3332, 0.8351], ["O", 0.9352, 0.155, 0.9081], ["O", 0.5741, 0.5467, 0.7197], ["Hf", 0.8905, 0.6538, 0.8081], ["O", 0.0887, 0.7066, 0.9177], ["Mg", 0.9583, 0.1421, 0.6849], ["Mg", 0.6657, 0.6829, 0.9366], ["O", 0.6787, 0.3414, 0.9596], ["O", 0.1906, 0.3537, 0.7921], ["O", 0.7743, 0.7402, 0.7879]]}, "structure_after_r2scan": {"lattice_angstrom": [[9.228, 5.328, 0.0], [-9.228, 5.328, 0.0], [0.0, 0.0, 43.671]], "sites_fractional": [["Si", 0.9993, 0.4984, 0.6283], ["Si", 0.1603, 0.8295, 0.6281], ["Si", 0.9984, 0.9971, 0.6279], ["Si", 0.1597, 0.3303, 0.6288], ["Si", 0.3287, 0.6643, 0.6282], ["Si", 0.3299, 0.1663, 0.628], ["Si", 0.495, 0.4958, 0.6264], ["Si", 0.6622, 0.8314, 0.6292], ["Si", 0.494, 0.9964, 0.6268], ["Si", 0.6622, 0.3315, 0.6272], ["Si", 0.8283, 0.6636, 0.6274], ["Si", 0.8253, 0.1633, 0.6268], ["C", 0.1639, 0.6651, 0.6134], ["C", 0.3279, 0.998, 0.6139], ["C", 0.164, 0.1667, 0.6137], ["C", 0.3276, 0.497, 0.6141], ["C", 0.4956, 0.8305, 0.6137], ["C", 0.4964, 0.3307, 0.6127], ["C", 0.6621, 0.6643, 0.6133], ["C", 0.8305, 0.9982, 0.614], ["C", 0.6609, 0.1641, 0.6127], ["C", 0.8316, 0.4976, 0.6139], ["C", 0.9955, 0.8304, 0.6131], ["C", 0.9951, 0.3305, 0.6137], ["Si", 0.1662, 0.6665, 0.5702], ["Si", 0.3321, 0.9996, 0.5702], ["Si", 0.1663, 0.167, 0.5703], ["Si", 0.3319, 0.4993, 0.5703], ["Si", 0.4991, 0.8325, 0.5703], ["Si", 0.4993, 0.3326, 0.5697], ["Si", 0.666, 0.6665, 0.5701], ["Si", 0.8329, 0.9994, 0.5704], ["Si", 0.6656, 0.1661, 0.5697], ["Si", 0.8334, 0.4996, 0.5702], ["Si", 0.9992, 0.8328, 0.5701], ["Si", 0.9993, 0.3329, 0.5702], ["C", 0.1667, 0.5, 0.5556], ["C", 0.3333, 0.8333, 0.5556], ["C", 0.1667, 1.0, 0.5556], ["C", 0.3333, 0.3333, 0.5556], ["C", 0.5, 0.6667, 0.5556], ["C", 0.5, 0.1667, 0.5556], ["C", 0.6667, 0.5, 0.5556], ["C", 0.8333, 0.8333, 0.5556], ["C", 0.6667, 1.0, 0.5556], ["C", 0.8333, 0.3333, 0.5556], ["C", 0.0, 0.6667, 0.5556], ["C", 0.0, 0.1667, 0.5556], ["Si", 0.1667, 0.5, 0.5122], ["Si", 0.3333, 0.8333, 0.5122], ["Si", 0.1667, 1.0, 0.5122], ["Si", 0.3333, 0.3333, 0.5122], ["Si", 0.5, 0.6667, 0.5122], ["Si", 0.5, 0.1667, 0.5122], ["Si", 0.6667, 0.5, 0.5122], ["Si", 0.8333, 0.8333, 0.5122], ["Si", 0.6667, 1.0, 0.5122], ["Si", 0.8333, 0.3333, 0.5122], ["Si", 0.0, 0.6667, 0.5122], ["Si", 0.0, 0.1667, 0.5122], ["C", 0.1667, 0.6667, 0.4978], ["C", 0.3333, 0.0, 0.4978], ["C", 0.1667, 0.1667, 0.4978], ["C", 0.3333, 0.5, 0.4978], ["C", 0.5, 0.8333, 0.4978], ["C", 0.5, 0.3333, 0.4978], ["C", 0.6667, 0.6667, 0.4978], ["C", 0.8333, 0.0, 0.4978], ["C", 0.6667, 0.1667, 0.4978], ["C", 0.8333, 0.5, 0.4978], ["C", 0.0, 0.8333, 0.4978], ["C", 0.0, 0.3333, 0.4978], ["Si", 0.1667, 0.6667, 0.4545], ["Si", 0.3333, 0.0, 0.4545], ["Si", 0.1667, 0.1667, 0.4545], ["Si", 0.3333, 0.5, 0.4545], ["Si", 0.5, 0.8333, 0.4545], ["Si", 0.5, 0.3333, 0.4545], ["Si", 0.6667, 0.6667, 0.4545], ["Si", 0.8333, 0.0, 0.4545], ["Si", 0.6667, 0.1667, 0.4545], ["Si", 0.8333, 0.5, 0.4545], ["Si", 0.0, 0.8333, 0.4545], ["Si", 0.0, 0.3333, 0.4545], ["C", 1.0, 0.5, 0.4403], ["C", 0.1667, 0.8333, 0.4403], ["C", 0.0, 0.0, 0.4403], ["C", 0.1667, 0.3333, 0.4403], ["C", 0.3333, 0.6667, 0.4403], ["C", 0.3333, 0.1667, 0.4403], ["C", 0.5, 0.5, 0.4403], ["C", 0.6667, 0.8333, 0.4403], ["C", 0.5, 1.0, 0.4403], ["C", 0.6667, 0.3333, 0.4403], ["C", 0.8333, 0.6667, 0.4403], ["C", 0.8333, 0.1667, 0.4403], ["Si", 1.0, 0.5, 0.3969], ["Si", 0.1667, 0.8333, 0.3969], ["Si", 0.0, 0.0, 0.3969], ["Si", 0.1667, 0.3333, 0.3969], ["Si", 0.3333, 0.6667, 0.3969], ["Si", 0.3333, 0.1667, 0.3969], ["Si", 0.5, 0.5, 0.3969], ["Si", 0.6667, 0.8333, 0.3969], ["Si", 0.5, 1.0, 0.3969], ["Si", 0.6667, 0.3333, 0.3969], ["Si", 0.8333, 0.6667, 0.3969], ["Si", 0.8333, 0.1667, 0.3969], ["C", 0.1667, 0.6667, 0.3825], ["C", 0.3333, 0.0, 0.3825], ["C", 0.1667, 0.1667, 0.3825], ["C", 0.3333, 0.5, 0.3825], ["C", 0.5, 0.8333, 0.3825], ["C", 0.5, 0.3333, 0.3825], ["C", 0.6667, 0.6667, 0.3825], ["C", 0.8333, 0.0, 0.3825], ["C", 0.6667, 0.1667, 0.3825], ["C", 0.8333, 0.5, 0.3825], ["C", 0.0, 0.8333, 0.3825], ["C", 0.0, 0.3333, 0.3825], ["H", 0.1667, 0.6667, 0.358], ["H", 0.3333, 0.0, 0.358], ["H", 0.1667, 0.1667, 0.358], ["H", 0.3333, 0.5, 0.358], ["H", 0.5, 0.8333, 0.358], ["H", 0.5, 0.3333, 0.358], ["H", 0.6667, 0.6667, 0.358], ["H", 0.8333, 0.0, 0.358], ["H", 0.6667, 0.1667, 0.358], ["H", 0.8333, 0.5, 0.358], ["H", 0.0, 0.8333, 0.358], ["H", 0.0, 0.3333, 0.358], ["Si", 0.0045, 0.4998, 0.001], ["Si", 0.17, 0.8387, 0.0016], ["Si", 0.0031, 0.0009, 0.9994], ["Si", 0.1736, 0.3354, 0.0004], ["Si", 0.3358, 0.6696, 0.9995], ["Si", 0.3383, 0.1719, 0.9999], ["Si", 0.5049, 0.5035, 0.0007], ["Si", 0.6694, 0.8357, 1.0], ["Si", 0.5025, 0.9997, 0.9989], ["Si", 0.6729, 0.3353, 0.9972], ["Si", 0.8366, 0.667, 0.9993], ["Si", 0.8388, 0.1684, 0.9996], ["C", 0.1691, 0.6693, 0.0143], ["C", 0.3386, 0.0049, 0.0144], ["C", 0.1699, 0.1677, 0.0142], ["C", 0.3373, 0.5031, 0.0142], ["C", 0.5027, 0.8345, 0.0141], ["C", 0.5058, 0.3363, 0.0136], ["C", 0.6711, 0.6696, 0.014], ["C", 0.8367, 0.0017, 0.0139], ["C", 0.6705, 0.1677, 0.0129], ["C", 0.837, 0.5008, 0.0137], ["C", 0.0009, 0.8342, 0.0143], ["C", 0.005, 0.3336, 0.0143], ["Si", 0.1669, 0.6671, 0.0576], ["Si", 0.3347, 0.0013, 0.0575], ["Si", 0.1671, 0.1666, 0.0575], ["Si", 0.334, 0.5006, 0.0575], ["Si", 0.5004, 0.8335, 0.0574], ["Si", 0.5012, 0.3335, 0.0572], ["Si", 0.6675, 0.6672, 0.0575], ["Si", 0.8338, 0.0002, 0.0574], ["Si", 0.6671, 0.1667, 0.0568], ["Si", 0.8335, 0.4999, 0.0572], ["Si", 0.9996, 0.8332, 0.0576], ["Si", 0.0006, 0.3329, 0.0577], ["C", 0.1667, 0.5, 0.0719], ["C", 0.3333, 0.8333, 0.0719], ["C", 0.1667, 1.0, 0.0719], ["C", 0.3333, 0.3333, 0.0719], ["C", 0.5, 0.6667, 0.0719], ["C", 0.5, 0.1667, 0.0719], ["C", 0.6667, 0.5, 0.0719], ["C", 0.8333, 0.8333, 0.0719], ["C", 0.6667, 1.0, 0.0719], ["C", 0.8333, 0.3333, 0.0719], ["C", 0.0, 0.6667, 0.0719], ["C", 0.0, 0.1667, 0.0719], ["Si", 0.1667, 0.5, 0.1153], ["Si", 0.3333, 0.8333, 0.1153], ["Si", 0.1667, 1.0, 0.1153], ["Si", 0.3333, 0.3333, 0.1153], ["Si", 0.5, 0.6667, 0.1153], ["Si", 0.5, 0.1667, 0.1153], ["Si", 0.6667, 0.5, 0.1153], ["Si", 0.8333, 0.8333, 0.1153], ["Si", 0.6667, 1.0, 0.1153], ["Si", 0.8333, 0.3333, 0.1153], ["Si", 0.0, 0.6667, 0.1153], ["Si", 0.0, 0.1667, 0.1153], ["C", 0.1667, 0.6667, 0.1298], ["C", 0.3333, 0.0, 0.1298], ["C", 0.1667, 0.1667, 0.1298], ["C", 0.3333, 0.5, 0.1298], ["C", 0.5, 0.8333, 0.1298], ["C", 0.5, 0.3333, 0.1298], ["C", 0.6667, 0.6667, 0.1298], ["C", 0.8333, 0.0, 0.1298], ["C", 0.6667, 0.1667, 0.1298], ["C", 0.8333, 0.5, 0.1298], ["C", 0.0, 0.8333, 0.1298], ["C", 0.0, 0.3333, 0.1298], ["Si", 0.1667, 0.6667, 0.173], ["Si", 0.3333, 0.0, 0.173], ["Si", 0.1667, 0.1667, 0.173], ["Si", 0.3333, 0.5, 0.173], ["Si", 0.5, 0.8333, 0.173], ["Si", 0.5, 0.3333, 0.173], ["Si", 0.6667, 0.6667, 0.173], ["Si", 0.8333, 0.0, 0.173], ["Si", 0.6667, 0.1667, 0.173], ["Si", 0.8333, 0.5, 0.173], ["Si", 0.0, 0.8333, 0.173], ["Si", 0.0, 0.3333, 0.173], ["C", 1.0, 0.5, 0.1873], ["C", 0.1667, 0.8333, 0.1873], ["C", 0.0, 0.0, 0.1873], ["C", 0.1667, 0.3333, 0.1873], ["C", 0.3333, 0.6667, 0.1873], ["C", 0.3333, 0.1667, 0.1873], ["C", 0.5, 0.5, 0.1873], ["C", 0.6667, 0.8333, 0.1873], ["C", 0.5, 1.0, 0.1873], ["C", 0.6667, 0.3333, 0.1873], ["C", 0.8333, 0.6667, 0.1873], ["C", 0.8333, 0.1667, 0.1873], ["Si", 1.0, 0.5, 0.2306], ["Si", 0.1667, 0.8333, 0.2306], ["Si", 0.0, 0.0, 0.2306], ["Si", 0.1667, 0.3333, 0.2306], ["Si", 0.3333, 0.6667, 0.2306], ["Si", 0.3333, 0.1667, 0.2306], ["Si", 0.5, 0.5, 0.2306], ["Si", 0.6667, 0.8333, 0.2306], ["Si", 0.5, 1.0, 0.2306], ["Si", 0.6667, 0.3333, 0.2306], ["Si", 0.8333, 0.6667, 0.2306], ["Si", 0.8333, 0.1667, 0.2306], ["C", 0.1667, 0.6667, 0.2451], ["C", 0.3333, 0.0, 0.2451], ["C", 0.1667, 0.1667, 0.2451], ["C", 0.3333, 0.5, 0.2451], ["C", 0.5, 0.8333, 0.2451], ["C", 0.5, 0.3333, 0.2451], ["C", 0.6667, 0.6667, 0.2451], ["C", 0.8333, 0.0, 0.2451], ["C", 0.6667, 0.1667, 0.2451], ["C", 0.8333, 0.5, 0.2451], ["C", 0.0, 0.8333, 0.2451], ["C", 0.0, 0.3333, 0.2451], ["H", 0.1667, 0.6667, 0.2696], ["H", 0.3333, 0.0, 0.2696], ["H", 0.1667, 0.1667, 0.2696], ["H", 0.3333, 0.5, 0.2696], ["H", 0.5, 0.8333, 0.2696], ["H", 0.5, 0.3333, 0.2696], ["H", 0.6667, 0.6667, 0.2696], ["H", 0.8333, 0.0, 0.2696], ["H", 0.6667, 0.1667, 0.2696], ["H", 0.8333, 0.5, 0.2696], ["H", 0.0, 0.8333, 0.2696], ["H", 0.0, 0.3333, 0.2696], ["Hf", 0.6074, 0.6911, 0.8107], ["O", 0.8231, 0.6585, 0.6649], ["O", 0.3303, 0.1354, 0.7882], ["O", 0.1503, 0.8246, 0.6656], ["O", 0.2224, 0.4401, 0.9063], ["Hf", 0.6483, 0.1653, 0.6914], ["Hf", 0.3653, 0.3756, 0.9307], ["O", 0.9012, 0.3879, 0.9088], ["O", 0.4286, 0.4658, 0.8474], ["O", 0.9912, 0.0489, 0.7818], ["O", 0.3376, 0.9986, 0.9157], ["O", 0.8938, 0.4539, 0.8325], ["Hf", 0.4049, 0.0838, 0.7484], ["O", 0.2252, 0.5729, 0.8441], ["O", 0.0283, 0.7893, 0.8417], ["O", 0.5873, 0.1206, 0.7791], ["Mg", 0.1661, 0.9918, 0.6907], ["O", 0.8963, 0.9669, 0.8495], ["O", 0.5459, 0.7679, 0.8486], ["O", 0.3428, 0.8843, 0.7741], ["O", 0.2189, 0.1316, 0.8407], ["O", 0.0758, 0.8221, 0.7855], ["O", 0.6514, 0.321, 0.6648], ["O", 0.0046, 0.4846, 0.9633], ["O", 0.2201, 0.1938, 0.9087], ["Hf", 0.1303, 0.2186, 0.7502], ["O", 0.9752, 0.789, 0.7278], ["O", 0.632, 0.0413, 0.9033], ["O", 0.1854, 0.3403, 0.9623], ["O", 0.8124, 0.161, 0.6648], ["O", 0.0348, 0.5731, 0.7222], ["Hf", 0.3024, 0.8077, 0.9327], ["Hf", 0.8729, 0.7879, 0.8736], ["Hf", 0.9097, 0.397, 0.7519], ["O", 0.3244, 0.6692, 0.7266], ["Hf", 0.0768, 0.1319, 0.8737], ["O", 0.9644, 0.0601, 0.7252], ["Hf", 0.3651, 0.5932, 0.8753], ["O", 0.0675, 0.5731, 0.7837], ["O", 0.3292, 0.1723, 0.6661], ["Hf", 0.5355, 0.9446, 0.8636], ["O", 0.4942, 0.9966, 0.6646], ["Hf", 0.5483, 0.9097, 0.766], ["O", 0.7929, 0.2514, 0.7235], ["O", 0.3389, 0.1835, 0.9613], ["Hf", 0.7596, 0.9998, 0.9286], ["O", 0.8311, 0.6586, 0.9614], ["O", 0.7032, 0.1067, 0.8371], ["Hf", 0.4641, 0.5886, 0.7452], ["Hf", 0.17, 0.5007, 0.6971], ["Hf", 0.3646, 0.318, 0.8119], ["O", 0.4957, 0.9923, 0.9613], ["Hf", 0.8753, 0.0853, 0.8152], ["O", 0.0302, 0.253, 0.8432], ["Hf", 0.0695, 0.4374, 0.8192], ["O", 0.7015, 0.9139, 0.796], ["O", 0.3084, 0.4111, 0.7213], ["O", 0.8955, 0.2655, 0.7904], ["O", 0.732, 0.6301, 0.8412], ["Hf", 0.5909, 0.4509, 0.8733], ["O", 0.1432, 0.33, 0.6674], ["Hf", 0.4331, 0.3382, 0.6985], ["O", 0.0157, 0.5067, 0.6663], ["Hf", 0.6989, 0.2718, 0.8119], ["O", 0.8548, 0.17, 0.9613], ["Hf", 0.8709, 0.8718, 0.7508], ["O", 0.1774, 0.858, 0.9643], ["O", 0.329, 0.6779, 0.9624], ["O", 0.5017, 0.4938, 0.7853], ["O", 0.5071, 0.5526, 0.9028], ["O", 0.7771, 0.4408, 0.7798], ["Mg", 0.663, 0.6658, 0.684], ["O", 0.6546, 0.8004, 0.7395], ["O", 0.7587, 0.8365, 0.9052], ["O", 0.6753, 0.8389, 0.9621], ["O", 0.0109, 0.0009, 0.9618], ["O", 0.3778, 0.9543, 0.8421], ["O", 0.4553, 0.7026, 0.7833], ["O", 0.7812, 0.5899, 0.8982], ["Mg", 0.3915, 0.8373, 0.6944], ["O", 0.0479, 0.9392, 0.8946], ["Mg", 0.5276, 0.1661, 0.9339], ["O", 0.0126, 0.005, 0.6652], ["Hf", 0.0268, 0.3381, 0.9314], ["O", 0.3187, 0.6581, 0.6664], ["O", 0.2653, 0.1592, 0.7288], ["Hf", 0.2193, 0.9569, 0.8206], ["O", 0.2653, 0.9149, 0.7201], ["O", 0.6568, 0.8246, 0.666], ["O", 0.508, 0.3146, 0.9074], ["O", 0.5081, 0.5093, 0.9629], ["Hf", 0.1692, 0.0096, 0.9334], ["Hf", 0.1509, 0.7529, 0.7505], ["O", 0.3955, 0.7751, 0.8948], ["Mg", 0.9782, 0.6631, 0.6878], ["O", 0.0644, 0.352, 0.7339], ["Hf", 0.9011, 0.5481, 0.9306], ["O", 0.4935, 0.4878, 0.664], ["O", 0.5321, 0.2383, 0.7187], ["O", 0.5363, 0.9896, 0.7246], ["O", 0.562, 0.318, 0.8349], ["O", 0.9475, 0.1484, 0.9073], ["O", 0.5851, 0.5339, 0.7195], ["Hf", 0.9061, 0.6369, 0.8079], ["O", 0.095, 0.6941, 0.9173], ["Mg", 0.9601, 0.1343, 0.685], ["Mg", 0.6704, 0.6724, 0.9369], ["O", 0.6812, 0.3367, 0.9599], ["O", 0.2051, 0.3396, 0.7912], ["O", 0.7918, 0.7242, 0.7871]]}, "definitions": "The barrier for holes is the channel's valence edge less the insulator's, and that for electrons is the insulator's conduction edge less the channel's. By our own rule, the glass's valence edge passes over one filled level for every 20 anions, which in oxides usually puts it 0.2 to 0.7 eV under the highest, and with nitrogen can put it further. Its conduction edge passes over up to as many empty levels that are spread over fewer than ten atoms.", "run_times": ["r²SCAN and HSE06 on the channel's crystal (8 atoms): 8 s on 16 vCPUs (Intel Xeon).", "melt, quench and vibrations of the glass with PET-MAD, 6 runs (98 atoms): 1,162 to 2,651 s each on 4 vCPUs (AMD EPYC, Intel Xeon).", "r²SCAN relaxation of the glass in the DFT code, 6 runs (98 atoms): 187 to 298 s each on 16 vCPUs (AMD EPYC).", "levels of the glass in the DFT code, once with HSE06 and twice with dielectric-dependent PBE0, 6 runs (98 atoms): 358 to 426 s each on 16 vCPUs (AMD EPYC).", "melt and quench of the insulator on the channel with PET-MAD, 10 runs (278 atoms): 808 to 1,559 s each on 16 vCPUs (AMD EPYC, Intel Xeon).", "r²SCAN relaxation of the stack in the DFT code, 10 runs (374 atoms): 238 to 761 s each on 16 vCPUs (AMD EPYC, Intel Xeon)."]}